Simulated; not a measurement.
{"formula": "Ba3MgSi2", "space_group": "Ibam", "property": "phonon spectrum", "method": {"name": "harmonic phonons by finite displacements in r²SCAN", "program": "The DFT code for the forces and phonopy 4.13 for the interpolation, with our own scripts for the force constants and sums", "known_error": "In our tests of r²SCAN on insulators without moments, the highest optical frequency at Γ, without any longitudinal shift, was typically 1.3% from the measured one (91 crystals) and the entropy at 298 K 1.2% (62), with nine in ten within about 6 and 4%, but one soft polar mode was 30% too low."}, "notes": ["The force constants are from frozen waves at 5 distinct wavevectors, on a superlattice that is at least 13 Å across.", "The sums over the modes are given whether or not the crystal survives to each temperature, and leave out anharmonicity and thermal expansion.", "An instability between the calculated wavevectors could be missed, as could a weak one to a uniform strain.", "The Debye temperature is that of a Debye spectrum with the same mean frequency, and can lie far from the usual one, which rests on the sound waves.", "The dispersion's lines are in the reciprocal axes of the conventional cell, and run from Γ up to the wave that doubles the primitive cell. A point with * is interpolated, which is least sure for the lowest branches, and can make a real mode imaginary. Without the LO–TO splitting, its longitudinal modes may be too low at ζ = 0, and any interpolated point is less sure.", "Wavevectors q are in the reciprocal axes of the conventional cell. After ≡ comes the shortest equivalent one."], "caution": "Some of these results are doubtful; see the notes after them.", "values": {"has_imaginary_modes": false, "highest_frequency_cm-1": 261, "optical_frequencies_at_gamma_cm-1": [46, 53, 55, 55, 56, 59, 62, 72, 73, 73, 85, 88, 88, 89, 100, 125, 160, 167, 167, 172, 172, 186, 186, 198, 200, 204, 204, 209, 212, 218, 220, 227, 239], "frequencies_at_zone_boundary_cm-1": {"q = (1/2, 1/2, 0)": [26, 38, 39, 41, 52, 52, 53, 60, 63, 68, 70, 72, 76, 79, 84, 86, 100, 106, 122, 159, 160, 171, 171, 174, 189, 192, 193, 197, 198, 207, 209, 216, 220, 228, 235, 261], "q = (0, 0, 1) ≡ (0, 1, 0)": [36, 36, 40, 43, 47, 52, 63, 65, 67, 67, 71, 71, 71, 82, 82, 89, 98, 98, 127, 152, 154, 166, 167, 167, 182, 184, 198, 203, 208, 212, 212, 217, 218, 229, 239, 248], "q = (0, 1/2, 1/2)": [40, 40, 45, 45, 52, 52, 62, 62, 67, 67, 75, 75, 80, 80, 90, 90, 92, 92, 152, 152, 159, 159, 166, 166, 192, 192, 200, 200, 214, 214, 218, 218, 223, 223, 232, 232], "q = (1/2, 0, 1/2)": [45, 45, 47, 47, 51, 51, 58, 58, 61, 61, 76, 76, 81, 81, 88, 88, 96, 96, 150, 150, 159, 159, 170, 170, 188, 188, 200, 200, 209, 209, 215, 215, 225, 225, 238, 238]}, "dispersion_cm-1": {"(ζ, 0, 0)": {"ζ = 0": [0, 0, 0, 46, 53, 55, 55, 56, 59, 62, 72, 73, 73, 85, 88, 88, 89, 100, 125, 160, 167, 167, 172, 172, 185, 186, 198, 200, 204, 204, 209, 212, 218, 220, 227, 239], "ζ = 1/2*": [25, 37, 41, 43, 52, 53, 53, 60, 64, 69, 70, 72, 74, 78, 84, 88, 99, 106, 122, 155, 161, 171, 174, 176, 189, 190, 193, 198, 198, 207, 210, 212, 221, 230, 237, 260], "ζ = 1": [36, 36, 40, 43, 47, 52, 63, 65, 67, 67, 71, 71, 71, 82, 82, 89, 98, 98, 127, 152, 154, 166, 167, 167, 182, 184, 198, 203, 208, 212, 212, 217, 218, 229, 239, 248]}, "(0, ζ, 0)": {"ζ = 0": [0, 0, 0, 46, 53, 55, 55, 56, 59, 62, 72, 73, 73, 85, 88, 88, 89, 100, 125, 160, 167, 167, 172, 172, 185, 186, 198, 200, 204, 204, 209, 212, 218, 220, 227, 239], "ζ = 1/2*": [18, 22, 35, 47, 48, 55, 56, 61, 64, 65, 69, 72, 76, 83, 83, 89, 94, 99, 126, 156, 164, 167, 169, 170, 184, 185, 198, 201, 208, 209, 210, 212, 216, 226, 235, 242], "ζ = 1": [36, 36, 40, 43, 47, 52, 63, 65, 67, 67, 71, 71, 71, 82, 82, 89, 98, 98, 127, 152, 154, 166, 167, 167, 182, 184, 198, 203, 208, 212, 212, 217, 218, 229, 239, 248]}, "(0, 0, ζ)": {"ζ = 0": [0, 0, 0, 46, 53, 55, 55, 56, 59, 62, 72, 73, 73, 85, 88, 88, 89, 100, 125, 160, 167, 167, 172, 172, 185, 186, 198, 200, 204, 204, 209, 212, 218, 220, 227, 239], "ζ = 1/2*": [40, 41, 44, 47, 50, 52, 61, 65, 66, 66, 71, 76, 79, 84, 87, 91, 92, 93, 152, 153, 156, 158, 164, 173, 192, 192, 194, 204, 211, 215, 221, 222, 224, 224, 227, 233], "ζ = 1": [36, 36, 40, 43, 47, 52, 63, 65, 67, 67, 71, 71, 71, 82, 82, 89, 98, 98, 127, 152, 154, 166, 167, 167, 182, 184, 198, 203, 208, 212, 212, 217, 218, 229, 239, 248]}}, "density_of_states": {"bin_width_cm-1": 20, "percent_of_modes": [0, 4, 16, 16, 13, 1, 2, 6, 9, 10, 13, 9, 2, 0]}, "mean_frequency_cm-1": 130, "mean_frequency_by_element_cm-1": {"Ba": 72, "Mg": 189, "Si": 187}, "debye_temperature_of_the_mean_frequency_K": 249, "widest_gap_cm-1": 16, "branch_groups": [{"branches": 18, "range_cm-1": [0, 106], "kinetic_energy_percent": {"Ba": 94}}, {"branches": 18, "range_cm-1": [122, 261], "kinetic_energy_percent": {"Si": 63, "Mg": 32}}], "zero_point_energy_meV_per_atom": 24.2, "vibrational_free_energy_meV_per_atom": {"50 K": 23, "100 K": 16, "200 K": -10, "298 K": -48, "600 K": -207, "1000 K": -478}, "vibrational_entropy_J_per_K_mol_atoms": {"50 K": 7.4, "100 K": 17.6, "200 K": 32.1, "298 K": 41.4, "600 K": 58.5, "1000 K": 71.1}, "isochoric_heat_capacity_J_per_K_mol_atoms": {"50 K": 10.9, "100 K": 18.3, "200 K": 22.8, "298 K": 23.9, "600 K": 24.7, "1000 K": 24.9}, "isochoric_specific_heat_at_298_K_J_per_g_K": 0.292, "mean_on_site_force_constant_N_per_m": {"Ba": 51, "Mg": 54, "Si": 61}, "rms_displacement_along_one_axis_at_298_K_Å": {"Ba": 0.131, "Mg": 0.122, "Si": 0.12}, "rms_displacement_along_one_axis_at_0_K_Å": {"Ba": 0.045, "Mg": 0.064, "Si": 0.06}, "rms_displacement_by_axis_at_298_K_Å": {"Ba": {"a": 0.128, "b": 0.132, "c": 0.132}, "Mg": {"a": 0.125, "b": 0.114, "c": 0.128}, "Si": {"a": 0.115, "b": 0.123, "c": 0.122}}}, "structure": {"cell": {"a": 7.806, "b": 15.335, "c": 6.966}, "sites": [["Ba", "4a", 0, 0, 0.25], ["Ba", "8j", 0.1877, 0.3197, 0], ["Mg", "4b", 0.5, 0, 0.25], ["Si", "8j", 0.207, 0.6067, 0]], "relaxed_in": "r²SCAN", "starting_structure": "a calculated one from the Alexandria database"}, "ground_state": {"method": "r²SCAN", "program": "dft", "energy_above_hull_meV_per_atom": 77, "magnetic_order": "none"}, "notes_on_the_results": {"notes": ["With so small a gap the electrons are smeared by 0.15 eV, as a metal's are, which can put some of them across it.", "The band gap in r²SCAN is too small for Born charges, so the LO–TO splitting is left out near Γ, and the top of each band of modes may be too low. So may the highest frequency, and any gap between the bands may be too wide or not be real.", "The zone's boundary is listed only where a wave doubles the cell. The softest mode there has 94% of its kinetic energy on Ba. Ba moves furthest.", "The remaining notes are on the crystal's structure and ground state.", "In r²SCAN, a gap as narrow as this crystal's is often half the real one, or less."]}, "run_times": {"this_property": ["r²SCAN single point (12 atoms, 192 k-points): 22 s on 4 vCPUs (Intel Xeon).", "r²SCAN single point, 48 runs: from 23 s (12 atoms, 192 k-points) to 2.5 min (24 atoms, 96 k-points) on 16 vCPUs, summing to 59 min.", "phonopy, phonon spectrum and thermal properties from given force constants (12 atoms): 1 s on 4 vCPUs (AMD EPYC).", "phonopy, phonon density of states from given force constants (12 atoms): 1 s on 4 vCPUs (AMD EPYC).", "phonopy, phonon dispersion from given force constants (12 atoms): 1 s on 4 vCPUs (AMD EPYC).", "Together these used 16 vCPU-hours."]}}